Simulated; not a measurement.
{"material": "amorphous SiO₂/largely crystalline HfO₂ with an oxide layer of 75% Ta and 25% Mo", "family": "dipole layers between amorphous silica and largely crystalline hafnia", "design": {"dopant": "Mo", "codopant": "Ta", "share": 75}, "added_cations_1e14_per_cm2": {"Mo": 1.81, "Ta": 5.44}, "method": "Learned potentials made this structure. NEP89 quenched the two films, and PET-MAD relaxed them, and then, with every mass set to 25 u, melted the middle of the stack at 5000 K, held it at 3200 K for 4.5 ps, cooled it to 1400 K in 9 ps and then to 100 K, and relaxed it. r²SCAN at 500 eV (PAW, Γ point, dipole correction) then relaxed it for up to 12 steps, towards 0.12 eV/Å. Atoms tagged 0 stayed where the potentials put them, and those tagged 2 moved as one body. The undoped stacks' and crystalline oxides' values were calculated beforehand in the DFT code, with the same PAW files. A threshold shift is the vacuum step of a blank, which is the same stack with a layer of HfO₂, less this stack's.", "check_against_measurements": "This method missed its check: for six elements, differences between mean shifts were 0.32 V off, where 0.25 was allowed and predicting no change gives 0.44. That supports a large change's direction, and not its size. The other quantities are unchecked. No measured shift was compared for Mo.", "limits": "There is no silicon channel, gate metal or fixed charge, and the layer was put at the interface by hand. The potentials have no explicit long-range electrostatics. PET-MAD's energies favour large dipoles more than r²SCAN's do, so it probably exaggerates differences between layers. The slab's free faces can set its gap. The melt's height is fixed by an assumed volume for each oxide, which the added thickness mostly repeats.", "note": "This is one small glass. Its step scatters from glass to glass by 0.6 to 1.2 V, depending on the layer, so only the mean of many is a prediction. A state's shares are as the DFT code divides it among the atoms, and another division would give other shares.", "zero_of_the_shifts": "The blank only adds HfO₂ to HfO₂, which should shift nothing, yet its vacuum step lies 0.26 ± 0.05 V from that of the stack with no layer, for an unknown cause. So the zero of these shifts is unsure by about that much, and those from the blank were mostly more negative than the measured ones.", "threshold_shift_of_all_cells_V": {"mean": -0.332, "standard_error": 0.071, "cells": 123, "mean_from_the_stack_with_no_layer": -0.061}, "r2SCAN": {"vacuum_step_hafnia_less_silica_eV": -0.823, "slab_gap_eV": 1.945, "highest_filled_state_shares": {"Si": 0.0, "O": 0.95, "Hf": 0.05, "Ta": 0.0, "Mo": 0.0}, "lowest_empty_state_shares": {"Si": 0.0, "O": 0.37, "Hf": 0.04, "Ta": 0.02, "Mo": 0.57}, "threshold_shift_V": -0.956, "largest_force_left_eV_per_angstrom": 0.083, "dopants": {"Mo": {"effective_coordination_number": 4.88, "oxygen_bond_angstrom": 1.861, "share_of_its_oxygens_on_Si": 0.0, "share_of_its_oxygens_on_Hf": 0.64}, "Ta": {"effective_coordination_number": 5.24, "oxygen_bond_angstrom": 1.95, "share_of_its_oxygens_on_Si": 0.3, "share_of_its_oxygens_on_Hf": 0.48}}, "Si_O_Si_bridges": 44, "oxygens_on_one_Si": 8, "O_O_bonds": 0}, "structure_from_the_learned_potentials": {"cell_angstrom": [10.5, 10.5, 30.0], "elements": "Si O O Si O O O O O O O O O O Si O O O O Si O Si O Si O O O Si O O Si O Si Si O O O O O Si O O Si Si Si Si Si O O O O O O Si Si O O O Si Si Si Si O O O O O O Si Si O O O O O Hf O O Hf Hf O O O Hf Hf O Hf O Hf O O Hf O O O O O O O O O O Hf Hf O Hf O Hf Hf Hf O O Hf O O O O O O O O Hf O O O O O O Hf O O Hf O Hf Hf O Hf O Hf Hf Hf O O O O O O Ta O O Ta O Ta O O O O O O O O Ta O Mo O Mo Ta O O Ta O O O", "tags": "01100000110010110111111101010010011001101110101111100110110000110000011012222112121222122211122222122121112111112111221112112121122211112221212211111111111111111111111111111", "positions_angstrom": [[5.218, 5.362, 8.061], [0.568, 6.255, 12.314], [8.157, 3.863, 9.334], [4.324, 3.213, 6.172], [1.137, 1.319, 5.987], [6.629, 0.207, 6.19], [0.399, 10.289, 8.142], [4.559, 6.758, 7.502], [2.818, 4.676, 9.958], [2.884, 1.469, 12.765], [2.836, 3.386, 5.53], [2.194, 7.564, 6.718], [0.707, 8.137, 10.134], [7.838, 1.337, 8.307], [1.763, 3.507, 9.405], [9.451, 6.157, 10.154], [4.456, 1.588, 6.3], [8.892, 9.198, 9.574], [4.285, 6.882, 11.156], [9.354, 2.266, 12.228], [5.295, 5.184, 9.682], [4.333, 9.887, 9.491], [3.559, 0.279, 10.607], [6.912, 0.963, 11.891], [0.028, 6.51, 5.569], [7.558, 10.027, 11.616], [10.154, 7.907, 7.723], [10.354, 7.11, 11.144], [5.563, 3.87, 5.296], [4.366, 4.037, 7.594], [1.657, 2.268, 12.082], [4.326, 9.26, 6.349], [7.028, 4.199, 5.997], [9.441, 4.87, 9.178], [9.329, 8.104, 11.915], [3.38, 8.829, 8.714], [7.637, 2.713, 6.206], [5.332, 9.132, 10.474], [5.457, 0.717, 12.58], [1.472, 2.885, 6.266], [4.113, 4.687, 12.357], [7.081, 7.491, 10.81], [5.59, 7.822, 11.372], [0.607, 7.782, 6.399], [3.752, 4.805, 13.977], [0.201, 0.11, 6.52], [8.179, 8.707, 10.954], [7.488, 3.189, 17.725], [0.269, 1.543, 12.57], [7.966, 1.71, 12.884], [5.821, 8.142, 12.956], [1.792, 2.91, 7.858], [9.182, 0.542, 6.209], [4.082, 5.289, 10.816], [7.963, 2.275, 9.629], [9.522, 5.233, 7.619], [6.67, 1.88, 10.561], [1.852, 2.289, 10.466], [10.381, 8.952, 8.955], [7.81, 1.194, 6.705], [5.103, 0.162, 6.742], [3.623, 8.076, 7.288], [0.298, 4.122, 9.577], [9.215, 1.96, 10.622], [5.194, 0.178, 8.35], [0.514, 9.245, 5.685], [6.644, 5.122, 7.292], [0.252, 3.848, 5.793], [9.777, 5.136, 6.032], [3.877, 0.347, 12.203], [0.163, 7.196, 20.416], [8.309, 4.967, 5.31], [7.233, 8.565, 17.186], [5.443, 8.45, 22.88], [5.445, 5.731, 22.695], [1.947, 6.986, 24.277], [1.946, 5.732, 22.695], [0.167, 4.643, 21.019], [9.001, 5.993, 20.597], [5.441, 1.73, 24.269], [7.009, 5.762, 16.681], [3.692, 0.437, 24.633], [3.429, 9.628, 20.991], [7.192, 9.568, 23.166], [0.194, 4.323, 23.183], [1.941, 3.205, 22.887], [1.696, 4.959, 16.613], [7.19, 2.878, 24.703], [8.94, 1.73, 24.271], [8.943, 3.209, 22.89], [6.602, 1.644, 19.807], [3.448, 3.299, 19.044], [7.507, 9.611, 21.041], [7.192, 8.132, 24.699], [1.937, 0.482, 22.682], [8.947, 5.736, 22.701], [8.94, 0.483, 22.682], [1.945, 8.452, 22.879], [4.928, 8.095, 15.702], [0.191, 2.877, 24.704], [5.442, 0.479, 22.681], [1.773, 4.708, 18.906], [3.693, 4.32, 23.176], [2.027, 0.464, 20.504], [1.707, 9.662, 18.982], [5.375, 5.799, 20.511], [3.695, 8.134, 24.698], [1.967, 6.002, 20.517], [9.042, 5.595, 17.068], [0.122, 3.34, 19.285], [7.226, 4.483, 21.016], [3.591, 4.51, 20.865], [5.444, 6.984, 24.278], [9.767, 5.545, 15.077], [3.799, 7.031, 20.755], [1.769, 2.446, 20.101], [7.19, 0.436, 24.638], [3.697, 5.689, 24.65], [5.468, 4.143, 19.218], [9.064, 9.586, 19.023], [9.492, 3.812, 12.747], [3.694, 9.569, 23.162], [8.96, 2.392, 20.132], [2.362, 3.02, 17.185], [7.194, 5.689, 24.656], [5.246, 7.034, 18.537], [8.944, 8.455, 22.888], [0.203, 10.224, 21.074], [8.917, 0.395, 20.565], [5.444, 3.204, 22.884], [0.201, 5.69, 24.659], [1.94, 1.73, 24.27], [8.876, 4.678, 19.075], [3.64, 8.564, 19.278], [7.314, 8.461, 19.296], [7.128, 6.949, 20.612], [0.195, 9.57, 23.164], [0.189, 0.436, 24.639], [8.946, 6.987, 24.284], [0.262, 8.177, 18.53], [7.193, 4.323, 23.181], [8.85, 7.072, 18.611], [3.691, 2.878, 24.699], [0.198, 8.133, 24.697], [7.008, 0.533, 17.432], [0.798, 3.463, 15.116], [3.993, 9.991, 17.666], [3.522, 1.866, 15.822], [1.636, 3.767, 12.626], [2.292, 5.441, 14.544], [5.26, 0.595, 18.397], [3.716, 9.551, 13.167], [0.289, 2.001, 16.372], [2.157, 7.261, 18.871], [10.326, 3.915, 17.258], [9.25, 1.098, 15.88], [4.916, 5.608, 14.777], [7.197, 9.747, 14.828], [3.673, 5.388, 17.072], [1.82, 0.994, 15.745], [9.701, 9.096, 16.584], [5.243, 6.36, 16.579], [0.416, 6.524, 17.199], [7.241, 3.257, 19.403], [0.162, 1.585, 18.197], [8.128, 9.92, 16.397], [0.342, 4.837, 13.645], [4.674, 2.228, 17.338], [3.953, 1.428, 19.649], [5.261, 9.324, 14.352], [5.6, 9.517, 19.447], [4.656, 0.499, 15.196], [3.781, 3.279, 14.644]]}, "structure_after_r2SCAN": {"cell_angstrom": [10.5, 10.5, 30.0], "elements": "Si O O Si O O O O O O O O O O Si O O O O Si O Si O Si O O O Si O O Si O Si Si O O O O O Si O O Si Si Si Si Si O O O O O O Si Si O O O Si Si Si Si O O O O O O Si Si O O O O O Hf O O Hf Hf O O O Hf Hf O Hf O Hf O O Hf O O O O O O O O O O Hf Hf O Hf O Hf Hf Hf O O Hf O O O O O O O O Hf O O O O O O Hf O O Hf O Hf Hf O Hf O Hf Hf Hf O O O O O O Ta O O Ta O Ta O O O O O O O O Ta O Mo O Mo Ta O O Ta O O O", "tags": "01100000110010110111111101010010011001101110101111100110110000110000011012222112121222122211122222122121112111112111221112112121122211112221212211111111111111111111111111111", "positions_angstrom": [[5.218, 5.362, 8.061], [0.646, 6.305, 12.172], [8.151, 3.885, 9.339], [4.324, 3.213, 6.172], [1.137, 1.319, 5.987], [6.629, 0.207, 6.19], [0.399, 10.289, 8.142], [4.559, 6.758, 7.502], [2.81, 4.684, 9.885], [2.846, 1.451, 12.7], [2.836, 3.386, 5.53], [2.194, 7.564, 6.718], [0.721, 8.186, 10.128], [7.838, 1.337, 8.307], [1.746, 3.513, 9.384], [9.439, 6.2, 10.105], [4.456, 1.588, 6.3], [8.882, 9.196, 9.532], [4.265, 6.859, 11.091], [9.343, 2.266, 12.131], [5.319, 5.157, 9.666], [4.32, 9.898, 9.466], [3.534, 0.342, 10.509], [6.903, 0.985, 11.823], [0.028, 6.51, 5.569], [7.537, 10.045, 11.537], [10.154, 7.907, 7.723], [10.342, 7.154, 11.084], [5.563, 3.87, 5.296], [4.366, 4.037, 7.594], [1.637, 2.254, 12.009], [4.326, 9.26, 6.349], [7.028, 4.199, 5.997], [9.437, 4.882, 9.173], [9.286, 8.103, 11.871], [3.38, 8.829, 8.714], [7.637, 2.713, 6.206], [5.278, 9.147, 10.484], [5.435, 0.726, 12.463], [1.472, 2.885, 6.266], [4.129, 4.609, 12.24], [7.048, 7.507, 10.697], [5.568, 7.8, 11.308], [0.607, 7.782, 6.399], [3.724, 4.756, 13.834], [0.201, 0.11, 6.52], [8.146, 8.712, 10.896], [7.678, 3.756, 17.278], [0.246, 1.554, 12.517], [7.961, 1.736, 12.808], [5.843, 8.096, 12.883], [1.792, 2.91, 7.858], [9.182, 0.542, 6.209], [4.076, 5.268, 10.748], [7.952, 2.296, 9.596], [9.522, 5.233, 7.619], [6.653, 1.93, 10.519], [1.829, 2.261, 10.398], [10.381, 8.952, 8.955], [7.81, 1.194, 6.705], [5.103, 0.162, 6.742], [3.623, 8.076, 7.288], [0.288, 4.134, 9.585], [9.215, 1.912, 10.543], [5.194, 0.178, 8.35], [0.514, 9.245, 5.685], [6.644, 5.122, 7.292], [0.252, 3.848, 5.793], [9.777, 5.136, 6.032], [3.851, 0.37, 12.096], [0.222, 7.706, 19.884], [8.309, 4.967, 5.31], [7.186, 8.908, 16.774], [5.468, 9.031, 22.375], [5.47, 6.312, 22.191], [1.972, 7.567, 23.772], [1.971, 6.313, 22.191], [0.209, 5.204, 20.581], [9.034, 6.556, 20.141], [5.466, 2.311, 23.764], [7.027, 6.141, 16.276], [3.717, 1.018, 24.129], [3.416, 10.18, 20.434], [7.218, 10.149, 22.661], [0.219, 4.904, 22.678], [1.966, 3.786, 22.382], [1.684, 5.159, 16.347], [7.215, 3.458, 24.198], [8.965, 2.311, 23.767], [8.968, 3.79, 22.386], [6.767, 2.145, 19.343], [3.543, 3.812, 18.63], [7.521, 10.197, 20.48], [7.217, 8.713, 24.194], [1.962, 1.063, 22.177], [8.972, 6.317, 22.197], [8.965, 1.064, 22.178], [1.97, 9.033, 22.374], [4.804, 8.225, 15.525], [0.216, 3.458, 24.2], [5.467, 1.06, 22.177], [1.77, 5.145, 18.518], [3.718, 4.901, 22.671], [1.974, 0.955, 19.979], [1.669, 10.055, 18.478], [5.395, 6.35, 20.031], [3.72, 8.715, 24.193], [2.008, 6.545, 20.017], [9.006, 5.844, 16.686], [0.202, 3.789, 19.029], [7.277, 5.047, 20.535], [3.66, 5.087, 20.371], [5.469, 7.565, 23.773], [9.699, 5.64, 14.755], [3.782, 7.609, 20.245], [1.877, 2.952, 19.766], [7.215, 1.017, 24.134], [3.722, 6.27, 24.146], [5.611, 4.612, 18.778], [9.055, 10.057, 18.421], [9.472, 3.846, 12.522], [3.719, 10.15, 22.657], [8.983, 2.961, 19.842], [2.286, 3.164, 16.989], [7.219, 6.27, 24.151], [5.271, 7.307, 18.142], [8.969, 9.036, 22.383], [0.205, 10.683, 20.579], [8.979, 0.921, 19.974], [5.469, 3.785, 22.379], [0.226, 6.27, 24.154], [1.965, 2.311, 23.765], [8.936, 5.148, 18.719], [3.562, 9.099, 18.741], [7.335, 8.95, 18.834], [7.164, 7.5, 20.193], [0.22, 10.151, 22.659], [0.214, 1.016, 24.134], [8.971, 7.568, 23.779], [0.265, 8.541, 17.941], [7.218, 4.904, 22.676], [8.851, 7.502, 18.155], [3.716, 3.459, 24.194], [0.223, 8.714, 24.193], [6.991, 0.891, 17.023], [0.734, 3.557, 14.9], [3.836, 10.86, 17.3], [3.506, 1.826, 15.76], [1.641, 3.775, 12.474], [2.291, 5.501, 14.33], [5.394, 1.19, 18.126], [3.722, 9.519, 12.975], [0.32, 2.212, 16.262], [2.203, 7.678, 18.254], [10.36, 4.168, 17.013], [9.269, 1.353, 15.72], [4.874, 5.641, 14.572], [7.181, 10.01, 14.47], [3.706, 5.414, 16.918], [1.72, 1.086, 15.634], [9.689, 9.283, 16.076], [5.216, 6.49, 16.293], [0.389, 6.757, 16.764], [7.361, 3.815, 18.975], [0.109, 1.86, 18.162], [8.15, 10.207, 16.017], [0.314, 4.866, 13.42], [4.793, 2.696, 16.978], [4.154, 2.046, 19.382], [5.274, 9.41, 14.154], [5.533, 9.883, 18.809], [4.608, 0.572, 14.9], [3.68, 3.271, 14.526]]}, "run_times": ["melt and quench of 2 cells with the learned potential PET-MAD, 64 runs (173 atoms): 2,261 to 5,002 s each on 4 vCPUs (AMD EPYC, Intel Xeon).", "r²SCAN relaxation, 128 runs (173 atoms): 143 to 1,154 s each on 16 vCPUs (AMD EPYC, Intel Xeon).", "HSE06 single point, 4 runs (173 atoms): 465 to 1,065 s each on 16 vCPUs (AMD EPYC, Intel Xeon)."]}